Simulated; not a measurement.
{"formula": "CeCo3B2", "space_group": "P6/mmm", "property": "sound speeds, the Debye temperature, and rough estimates of the thermal conductivity", "method": {"name": "Christoffel's equation for sound, starting from the crystal as relaxed in BEEF-vdW", "program": "VASP 6.6.1", "run_in": "BEEF-vdW", "by_quantity": ["Debye temperature, longitudinal speed of sound, transverse speed of sound: BEEF-vdW, from the elastic constants"], "in_general": "The elastic constants, from strained cells in the ground state's own method, give the speeds and the Debye temperature. Cahill's model gives the conductivity of a glass, and Slack's formula a rough one for the crystal, with no scattering calculated and the anharmonicity guessed from Poisson's ratio. In our test on 51 measured crystals, with r²SCAN's elastic constants, Slack's was typically off by a factor of 2.6, either way. The ground state's own program gives the stresses. Our own scripts fit the elastic constants to them, and apply the published formulas."}, "structure": {"cell": {"a": 5.064, "c": 3.024}, "sites": [["Ce", "1a", 0, 0, 0], ["Co", "3g", 0.5, 0, 0.5], ["B", "2c", "1/3", "2/3", 0]], "relaxed_in": "BEEF-vdW", "starting_structure": "a measured one from the Crystallography Open Database"}, "values": {"longitudinal_sound_speed_of_a_polycrystal_in_km/s": 6.45, "shear_sound_speed_of_a_polycrystal_in_km/s": 3.66, "Debye_mean_of_the_sound_speeds_in_km/s": 4.06, "highest_sound_speed_in_any_direction_in_km/s": 6.65, "lowest_sound_speed_in_any_direction_in_km/s": 3.24, "acoustic_impedance_of_a_polycrystal_in_MRayl": 54.0, "Debye_temperature_from_the_elastic_constants_in_K": 540, "least_lattice_thermal_conductivity_at_300_K_by_Cahill's_model_in_W/(m_K)": 1.26, "lattice_thermal_conductivity_at_300_K_by_Slack's_formula_in_W/(m_K)": null}, "notes_on_the_results": {"notes": ["Sound, from the elastic constants by VASP's BEEF-vdW: in a polycrystal 6.45 km/s lengthwise and 3.66 in shear, from a bulk modulus of 199 GPa, a shear modulus of 112 GPa and a density of 8.37 g/cm³. Its acoustic impedance is 54.0 MRayl.", "The three waves' speeds in km/s are 6.65, 4.10 and 3.65 along a; 5.83, 3.65 and 3.65 along c. Over all directions they range from 3.24 to 6.65.", "Debye temperature: 540 K, from a mean speed of 4.06 km/s, which is over the single crystal's directions and weights the slowest waves most.", "Cahill's model gives 1.26 W/(m K) at 300 K for the conductivity that its lattice would have as a glass, which is roughly the least that it could have.", "In BEEF-vdW it is a metal, whose electrons carry and scatter heat, so Slack's estimate is left out."]}, "run_times": {"this_calculation": ["The learned potential PET-OMat, finite-difference Hessian to precondition DFT's relaxation, 4 runs (6 atoms): 1 to 9 s each on 4 vCPUs (Intel Xeon), summing to 20 s.", "VASP, BEEF-vdW relaxation in a fixed cell for the elastic constants, 4 runs (6 atoms, 4,312 k-points): from 7.1 min (1 step) to 44 min (2 steps) on 16 vCPUs (AMD EPYC), summing to 92 min.", "Together these used 25 vCPU-hours."]}}